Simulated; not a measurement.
{"formula": "Ba5(BO3)3F", "space_group": "Pnma", "property": "an insulator's optical gap, which is its quasiparticle gap less the exciton's binding", "method": {"name": "G₀W₀ with the Bethe–Salpeter equation, starting from the crystal as relaxed in r²SCAN", "program": "dft", "as_run": ["Optical gap by G₀W₀ and the Bethe–Salpeter equation, in the DFT code, from r²SCAN's states on its structure from r²SCAN. Spin–orbit coupling, phonons and the ions' screening are left out."], "by_quantity": ["optical gap: G₀W₀ and the Bethe–Salpeter equation, for the lowest exciton, which may be dark or indirect"], "in_general": "The lowest singlet exciton's binding energy is taken off G₀W₀'s gap from r²SCAN, which copper can make 1 eV too low. Spin–orbit coupling, phonons and the ions' screening are left out. The result missed 45 measured optical gaps above 3 eV by 0.4 eV on average, against HSE06's 0.8. It was 0.3 eV too high in d⁰ and f⁰ oxides under 5 eV, probably partly because our basis is incomplete, and averaged 0.3 too low above 5 eV. The DFT code calculates the quasiparticle levels and solves the equation. Our own scripts extrapolate both in k-points and basis, subtract the binding from the gap, and use the Wannier–Mott formula for an exciton that is too wide.", "caveats": ["No parameter was fitted to measurement, but r²SCAN is G₀W₀'s usual start here because it came nearest to measured gaps in tests, which may have included this crystal."]}, "notes": ["Optical gap by G₀W₀ and the Bethe–Salpeter equation, in the DFT code, from r²SCAN's states on its structure from r²SCAN. Spin–orbit coupling, phonons and the ions' screening are left out."], "caution": "Some of these results are doubtful; see the notes after them.", "values": {"optical_gap_by_G₀W₀_and_the_Bethe–Salpeter_equation_in_eV": 5.76, "energy_of_the_lowest_direct_exciton_by_G₀W₀_and_the_Bethe–Salpeter_equation_in_eV": 5.76, "excess_of_the_least_direct_gap_over_the_band_gap_by_G₀W₀_before_the_exciton_in_eV": 0, "binding_energy_of_the_exciton_that_the_optical_gap_counts_in_eV": 0.86, "band_gap_by_G₀W₀_before_the_exciton_in_eV": 6.62, "is_found_to_have_a_dark_or_weak_lowest_exciton_with_no_bright_line_within_0.4_eV_(counted_as_no_if_its_brightness_isn't_calculated)": true}, "structure": {"cell": {"a": 7.634, "b": 14.835, "c": 10.304}, "sites": [["Ba", "4c", 0.2125, 0.25, 0.021], ["Ba", "8d", 0.0258, 0.6103, 0.2525], ["Ba", "8d", 0.2463, 0.1194, 0.3739], ["B", "4c", 0.2212, 0.25, 0.6145], ["B", "8d", 0.1986, 0.0403, 0.0602], ["O", "4c", 0.067, 0.25, 0.5452], ["O", "4c", 0.2194, 0.25, 0.7493], ["O", "4c", 0.3801, 0.25, 0.5507], ["O", "8d", 0.0919, 0.0892, 0.1429], ["O", "8d", 0.2211, 0.0374, 0.6048], ["O", "8d", 0.2252, 0.0681, 0.9332], ["F", "4c", 0.3958, 0.25, 0.2356]], "relaxed_in": "r²SCAN", "starting_structure": "a measured one from the Crystallography Open Database"}, "notes_on_the_results": {"notes": ["Band gap by G₀W₀: 6.62 eV, direct, at Γ. Other k-points, in another valley or along a flat band, lie so near an edge in energy that whether the gap is direct is too close to tell. Taken at face value, the valence band is 0.04 eV lower at the zone-boundary point k = (0.5, 0, 0) than at Γ. Here k is in the reciprocal axes of the conventional cell.", "On r²SCAN's bands, all moved by one shift, the equation binds the lowest singlet exciton by 0.91 eV below the least direct gap, with an electronic permittivity of 2.83 in the random-phase approximation, after numerical corrections to the 0.93 and 0.87 eV that meshes of 4 and 12 k-points give. On G₀W₀'s own levels, by a run on a coarse mesh, that becomes 0.86 eV.", "The lowest singlet is dark, with an oscillator strength of only about 0.0005 per nm³. It sets the optical gap all the same, since it can still absorb a little, by itself or with a phonon. Where the first bright line lies isn't settled.", "Optical gap: 5.76 eV, with a numerical error of about 0.11 eV."], "on_the_method": {"uncertainty_of_the_calculation": {"optical gap": "0.11 eV"}}}, "run_times": {"this_calculation": ["G₀W₀@r²SCAN quasiparticle energies with their ground state, 3 runs (72 atoms): from 35 s (1 k-point, 2,890 bands, 100 eV screening cutoff) to 79 s (1 k-point, 3,091 bands, 105 eV screening cutoff) on 16 vCPUs (AMD EPYC), summing to 3.0 min.", "G₀W₀@r²SCAN quasiparticle energies with their ground state, 3 runs (72 atoms): from 2.5 min (4 k-points, 2,890 bands, 100 eV screening cutoff) to 11 min (1 k-point, 11,349 bands, 260 eV screening cutoff) on 60 vCPUs, summing to 17 min.", "r²SCAN single point with band energies, 2 runs (72 atoms, 36 k-points): 34 s (bands at 6 k-points) and 1.9 min (bands at 53 k-points) on 16 vCPUs (AMD EPYC).", "r²SCAN DFPT permittivity and Born charges with their ground state (72 atoms, 12 k-points): 9.2 min on 16 vCPUs (AMD EPYC).", "BSE@r²SCAN singlet and triplet excitons with their ground state and RPA screening, 3 runs (72 atoms, 4 k-points): from 5.5 min (79 valence and 10 conduction bands, 937 empty bands in the screening, 50 eV screening cutoff) to 42 min (120 valence and 39 conduction bands, 3,058 empty bands in the screening, 110 eV screening cutoff) on 16 vCPUs, summing to 55 min.", "BSE@r²SCAN singlet and triplet excitons with their ground state and RPA screening (72 atoms, 12 k-points, 79 valence and 10 conduction bands, 937 empty bands in the screening, 50 eV screening cutoff): 11 min on 32 vCPUs (AMD EPYC).", "BSE@G₀W₀@r²SCAN singlet exciton with its quasiparticle energies and ground state (72 atoms, 4 k-points, 79 valence and 10 conduction bands, 2,650 empty bands in the screening, 100 eV screening cutoff): 2.1 h on 16 vCPUs (Intel Xeon).", "Together these used 75 vCPU-hours."]}}